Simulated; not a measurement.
{"film": "amorphous In₂O₃", "defect": "an oxygen vacancy", "method": "Plane-wave PAW DFT in VASP 6.6.1, with the potentials In_d, Ga_d_GW, Zn, O and H, at 450 eV, in a periodic amorphous cell of about 72 metal atoms, made self-consistent at the one k-point (¼, ¼, ¼). Each run begins with a rough one in PBEsol, which in a charged cell gives a BRMIX warning, as it starts from neutral atoms. Every run is a single point at a structure that r²SCAN relaxed in our DFT code, in a cell that a learned potential had quenched. A defect's structure is a minimum from a search about one site. It needn't be the lowest there, nor its charge the stable one. The cell has one defect for about 100 O, and a uniform background cancels any charge. Its O are matched to the perfect film's by the least movement, which also names any vacant site, and a distance from the defect is from the nearest of that site and its H. r²SCAN and LAK are meta-GGAs, and HSE06 is a screened hybrid. A quadrupole coupling, as NMR sees it, is C_Q = eQV_zz/h, where V_zz is the largest principal value in size of the electric field gradient at the nucleus, with the atoms at rest and no spin. η is that tensor's asymmetry, from 0 to 1, and near 1 the sign of C_Q means little. Q is 2.85783 for ²H, −25.58 for ¹⁷O, 772 for ¹¹⁵In, 107 for ⁷¹Ga and 122 for ⁶⁷Zn, in mb (Pyykkö, Mol. Phys. 116, 1328, 2018), the last good to 8%. The cores are frozen, so their polarisation is left out. The atoms described are any H, any hydroxyl's O, the nearest metal to any H on metal and, where electrons are trapped, the nearby metal or pair of metals whose spheres gain most s electrons in r²SCAN. Beside an H, those must also match the metals that hold the electrons in our DFT code. If that leaves no O or no metal, the most changed one is added, which is that within 4 Å whose 1s level the defect moves most, up or down. In, Ga and Zn count as bonded to O within 2.65, 2.35 and 2.5 Å, and to H within 2.45, 2.2 and 2.25, and H to O within 1.3.", "film's_making": "The film is modelled by 7 cubic, periodic and stoichiometric cells of 180 atoms, with no surface and no hydrogen of their own. A learned potential cooled each from a melt, at 30 K/ps from 1,900 to 700 K, at no pressure. Most compositions were cooled more slowly, but those like this one then tend to crystallise. 5 more of this film's cells were dropped for beginning to crystallise. r²SCAN relaxed the cells to zero pressure, though a cube keeps a shear stress of about 1 GPa, and aged them: it put a vacancy (neutral, and +2) or a proton at each O, or a hydride beside each metal atom, relaxed, undid that and relaxed again, and kept any form that was over 0.04 eV lower with no O–O or metal–metal bond. A wider search can still find lower ones. A sputtered or ALD film isn't made so, and its structure may differ.", "known_errors": "Against PySCF's r²SCAN with all electrons in 11 small molecules, the gradients at In, Ga and Zn were on average 10 to 12% too small with the usual potentials, and 2 to 4% with semicore ones, which free the next s and p shells. With either they were about 4% too small at O, and 3% too large at H. In four cells of amorphous InGaZnO₄, semicore potentials raised In's by 10%, Ga's by 9% and Zn's by 4%. No value here is corrected for that. In five defects' cells with the usual potentials, a cutoff of 600 eV or four k-points moved an element's in r²SCAN by under 1% on average. No larger cell was tried, and no second code has repeated a film.", "lab_check": "Against seven measured couplings of Zn, Ga and O in crystalline oxides and hydroxides, r²SCAN's median miss was 20%, which misses our bar of 15%, LAK's 20% and HSE06's 18%. r²SCAN's were 20 to 26% too small at three Ga, 43% at the one Zn, and up to 17% too large at three O. With semicore potentials, which we tried afterwards, its median miss was 18%. We found none at In or H, or in a film.", "series": "Quadrupole couplings: oxygen vacancies in amorphous In₂O₃", "cell": {"name": "cell 2, site 78", "atoms_with_no_defect": "In72 O108", "side_Å": 13.55, "film's_density_g/cm³": 6.77}, "charge": "+2", "metals_about_the_vacant_site_in_the_perfect_film": "In3", "atoms_within_4_Å_of_the_defect_or_described_below,_by_their_numbers_in_this_cell,_xyz_in_Å": "the vacant site: 0.00 0.00 0.00; O 130: 1.85 -0.96 -0.27; In 23: 0.99 -1.24 1.54; In 69: -1.51 -1.43 -1.12; In 28: -0.26 1.98 -1.68; O 167: -0.29 -2.67 0.38; O 116: -1.58 0.38 -2.26; O 102: -2.72 -0.79 0.42; O 170: -1.58 2.58 -0.22; O 166: 1.51 2.64 -0.84; O 105: 1.97 0.52 2.42; O 75: -0.49 -0.87 3.01; In 64: 2.17 2.08 1.04; O 147: -0.03 -2.22 -2.42; O 93: 0.87 0.86 -3.14; O 178: 0.13 2.57 2.36; In 68: 1.62 -2.96 -1.23; In 38: -2.45 -1.11 2.46; In 37: -1.97 2.66 1.82; In 35: 3.58 -0.33 -1.24", "nuclei": [{"nucleus": "¹⁷O of atom 167", "is": "the most changed O within 4 Å", "neighbours_(and_how_many_O_each_metal_has)": "In at 2.13 Å (5 O), In at 2.24 Å (5 O), In at 2.29 Å (5 O), In at 2.52 Å (6 O)", "from_the_defect_Å": 2.71, "in_the_perfect_film": "In at 2.08 Å (5 O), In at 2.28 Å (6 O), In at 2.32 Å (6 O), In at 2.52 Å (6 O)", "moved_from_there_Å": 0.17, "in_the_perfect_film_in_r²SCAN": {"C_Q_MHz": -3.53, "η": 0.34}, "C_Q_MHz": {"r²SCAN": -3.41, "LAK": -3.26, "HSE06": -3.6}, "η": {"r²SCAN": 0.83, "LAK": 0.84, "HSE06": 0.82}}, {"nucleus": "¹¹⁵In of atom 23", "is": "the most changed metal within 4 Å", "neighbours": "O at 2.02, 2.08, 2.12, 2.20 and 2.24 Å; nearest metal In at 3.22 Å", "from_the_defect_Å": 2.21, "in_the_perfect_film": "O at 2.08, 2.10, 2.17, 2.20, 2.23 and 2.28 Å; nearest metal In at 3.31 Å", "moved_from_there_Å": 0.15, "in_the_perfect_film_in_r²SCAN": {"C_Q_MHz": 193, "η": 0.42}, "C_Q_MHz": {"r²SCAN": -262, "LAK": -261, "HSE06": -278}, "η": {"r²SCAN": 0.6, "LAK": 0.59, "HSE06": 0.6}}], "other_atoms_within_4_Å": {"columns": "the atom (and its neighbours), its distance from the defect in Å, C_Q in MHz in the perfect film in r²SCAN, the same here in r²SCAN, LAK and HSE06, and η here in r²SCAN", "rows": ["O 130 (In3) 2.10 -3.76 -4.18 -3.81 -4.45 0.78", "In 69 (5 O, was 6 O) 2.36 246 -236 -236 -249 0.83", "In 28 (5 O) 2.61 176 359 355 375 0.11", "O 116 (In3, was In4) 2.79 3.73 5.39 5.07 5.65 0.26", "O 102 (In3) 2.87 4.57 5.19 4.73 5.56 0.61", "O 170 (In3) 3.03 4.83 5.60 5.17 5.91 0.65", "O 166 (In3) 3.15 5.90 6.03 5.61 6.32 0.51", "O 105 (In4) 3.17 -3.44 -3.24 -3.03 -3.43 0.73", "O 75 (In4) 3.17 -2.39 -1.78 -1.61 -1.93 0.38", "In 64 (5 O) 3.18 300 270 268 285 0.48", "O 147 (In4) 3.28 1.51 1.33 1.26 1.37 0.41", "O 93 (In4) 3.37 -1.93 -1.65 -1.50 -1.73 0.62", "O 178 (In4) 3.49 2.70 2.17 2.04 2.31 0.79", "In 68 (6 O) 3.60 323 218 215 230 0.58", "In 38 (5 O) 3.64 -220 -231 -229 -245 0.63", "In 37 (5 O) 3.77 -206 -200 -198 -210 0.88", "In 35 (5 O) 3.81 -279 -219 -216 -232 0.91"]}, "run_times": ["r²SCAN ground state, with core levels and field gradients, in VASP, 2 runs (179 to 180 atoms): 587 to 640 s each on 16 vCPUs (AMD EPYC).", "LAK ground state, with core levels and field gradients, in VASP (179 atoms): 957 s on 16 vCPUs (Intel Xeon).", "HSE06 ground state, with core levels and field gradients, in VASP (179 atoms): 2,530 s on 16 vCPUs (Intel Xeon)."]}